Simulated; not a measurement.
{"formula": "EuS", "space_group": "Fm-3m", "property": "a first look at the mean thermal expansion and, from orthorhombic up, each axis's", "method": {"name": "quasi-harmonic phonons in a learned potential, starting from the crystal as relaxed in r²SCAN+rVV10", "program": "the learned potential PET-OMat", "settings": {"potential": "PET-OMat"}, "run_in": "PET-OMat", "by_quantity": ["bulk modulus: PET-OMat, Reuss's bound at 300 K, on a structure that the potential relaxed and DFT didn't", "Grüneisen parameter, linear thermal expansion: PET-OMat, quasi-harmonic to first order, on a structure that the potential relaxed and DFT didn't, at 300 K", "heat capacity: PET-OMat, quasi-harmonic to first order, at constant pressure, on a structure that the potential relaxed and DFT didn't, at 300 K", "mean linear thermal expansion: PET-OMat, quasi-harmonic to first order, on a structure that the potential relaxed and DFT didn't"], "in_general": "The potential, not DFT, relaxes the crystal, whose phonons are calculated with it pulled and pushed. Grüneisen's relation gives the expansion, at the volume of 0 K. A potential's phonons can change erratically with strain. Which axis expands most is often wrong. The potential gives the forces and stresses. Our own scripts relax the crystal and take its compliance and force constants by finite differences, phonopy interpolates those, and the scripts sum over the modes.", "caveats": ["The ground state's runs didn't search the filling of the open d or f shell, so a state of lower energy, perhaps with a gap, may have been missed.", "This first-order formula was chosen here over the full quasi-harmonic one because it matched measured expansions better, and this crystal may have been among those compared."]}, "notes": ["Thermal expansion, quasi-harmonic to first order, in the learned potential PET-OMat, which learned PBE. The potential itself relaxed the crystal, to 25.28 Å³ per atom, and every value here is for that structure, which DFT didn't relax. The phonons are on a dense mesh, with the crystal pulled and pushed a little. It leaves out electrons, spins, defects, melting and other changes of phase, and any anharmonicity beyond the modes' shift with strain. PET-OMat takes no spins as input, and learned mostly from parallel ones."], "structure": {"cell": {"a": 5.835}, "sites": [["Eu", "4a", 0, 0, 0], ["S", "4b", 0.5, 0.5, 0.5]], "relaxed_in": "r²SCAN+rVV10", "starting_structure": "a measured one from the Crystallography Open Database"}, "values": {"mean_linear_thermal_expansion_at_300_K_by_a_learned_potential_in_10⁻⁶/K": 16.3, "mean_linear_thermal_expansion_from_300_to_1000_K_by_a_learned_potential_in_10⁻⁶/K": 17.0, "mean_Grüneisen_parameter_at_300_K_by_a_learned_potential": 1.56, "thermal_pressure_coefficient_at_300_K_by_a_learned_potential_in_MPa/K": 2.42, "Reuss_bulk_modulus_at_300_K_by_a_learned_potential_in_GPa": "48.3 (and 50.2 at 0 K without vibrations)", "heat_capacity_at_constant_pressure_at_300_K_by_a_learned_potential_in_J/(K·mol_of_atoms)": 24.3, "thermal_expansion_along_a_at_300_K_by_a_learned_potential_in_10⁻⁶/K": 16.3, "thermal_expansion_along_b_at_300_K_by_a_learned_potential_in_10⁻⁶/K": 16.3, "thermal_expansion_along_c_at_300_K_by_a_learned_potential_in_10⁻⁶/K": 16.3}, "notes_on_the_results": {"notes": ["At 300 K the mean linear coefficient is 16.3 × 10⁻⁶/K. The mean coefficient is 11.2 at 100 K, 15.3 at 200 K, 16.7 at 400 K, 16.9 at 500 K, 17.1 at 700 K and 17.1 at 1000 K, and averages 17.0 from 300 to 1000 K. The modes and the stiffness are kept as at 0 K, so a real crystal's coefficient usually rises further when hot.", "At 300 K the coefficient is the mean Grüneisen parameter, 1.56, times the heat capacity, 1.55 J/(K cm³), over three times the bulk modulus, 49.5 GPa by Reuss's bound, all at the volume that zero-point motion gives at 0 K. The first two multiply to the thermal pressure coefficient, by which the pressure rises at fixed volume: 2.42 MPa/K.", "The lower half of the modes, at 86 cm⁻¹ on average and with 95% of their kinetic energy on Eu, have a Grüneisen parameter of 1.26, and add 6.8 × 10⁻⁶/K to the mean coefficient. For the upper half (211 cm⁻¹, 95% on S) those are 1.89 and 9.5.", "Zero-point motion changes the static crystal's volume by +0.60%, and warming to 300 K by a further +1.05%. That takes the bulk modulus from the static crystal's 50.2 GPa to 48.3. The heat capacity at 300 K is 23.7 J/(K·mol of atoms) at constant volume, and 24.3 at constant pressure."]}, "run_times": {"this_calculation": ["The learned potential PET-OMat, relaxation (2 atoms): 6 s on 4 vCPUs (AMD EPYC).", "The learned potential PET-OMat, relaxation, and quasi-harmonic phonons in supercells (2-atom unit cell): 28 s on 4 vCPUs (AMD EPYC).", "Together these used 2.3 vCPU-minutes."]}}